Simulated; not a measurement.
{"formula": "Mn2PdPt9", "space_group": "P4/mmm", "property": "magnetic ground state among collinear orders", "method": {"name": "r²SCAN", "program": "dft", "known_error": "On metals of V to Ni other than oxides and halides in our tests, it told rightly whether a magnet has a net moment or is an antiferromagnet in 82 of 96, made strong magnets' net moments 14% too large on average, and gave moments to 13 of 22 that have no magnetic order. Its competing phases and elements may have used any of our builds. Put on one zero, their energies agreed within 0.13 meV per atom in nine of ten, but about one magnetic run in fifty ended in another state."}, "notes": ["The moments are spins alone, and a site's is that within a sphere whose radius is about 0.4 of its atom's shortest bond.", "A label such as Pt3 counts that element's sites, in the structure's order.", "The values with spin–orbit coupling rest on a further run, with no atom moved and the spins started along c. All the others leave it out.", "Plain r²SCAN's moments in the antiferromagnetic metals that we tested were about right where the measured ones are large, but 1 to 2 μB too high where those are about 2 μB or less. Plain r²SCAN also gives moments, small or large, to many metals that have no magnetic order."], "caution": "Some of these results are doubtful; see the notes after them.", "structure": {"cell": {"a": 3.918, "c": 11.751}, "sites": [["Mn", "2g", 0, 0, 0.3328], ["Pd", "1a", 0, 0, 0], ["Pt", "1c", 0.5, 0.5, 0], ["Pt", "2e", 0, 0.5, 0.5], ["Pt", "2h", 0.5, 0.5, 0.3352], ["Pt", "4i", 0, 0.5, 0.1698]], "relaxed_in": "r²SCAN", "starting_structure": "a calculated one from the Alexandria database"}, "values": {"magnetic_order": "antiferromagnetic", "kind_of_order_is_decided_in_this_method": true, "net_moment_μB_per_formula_unit": 0.0, "site_moments_μB": {"Mn": [4.09, -4.09], "Pt3": [0.19, -0.19], "Pt4": [0.16, -0.16]}, "with_spin_orbit": {"sizes_of_spin_moments_μB": {"Mn": 4.07, "Pt": {"from": 0.0, "to": 0.17}}}, "without_it_on_the_same_k_points": {"sizes_of_spin_moments_μB": {"Mn": 4.09, "Pt": {"from": 0.0, "to": 0.19}}}, "list_of_orders": [{"order": "the ground state's order (spins opposed in none of the Mn–Mn pairs at 3.91 Å, all at 3.93 Å and all at 7.88 Å)", "energy_meV_per_magnetic_atom": -15.7}, {"order": "spins opposed in none of the Mn–Mn pairs at 3.91 Å, none at 3.93 Å and all at 7.88 Å", "energy_meV_per_magnetic_atom": -14.8}, {"order": "spins opposed in half of the Mn–Mn pairs at 3.91 Å, all at 3.93 Å and none at 7.88 Å", "energy_meV_per_magnetic_atom": -11.7}, {"order": "spins opposed in half of the Mn–Mn pairs at 3.91 Å, none at 3.93 Å and none at 7.88 Å", "energy_meV_per_magnetic_atom": -10.7}, {"order": "parallel spins", "energy_meV_per_magnetic_atom": 0}, {"order": "spins opposed in all of the Mn–Mn pairs at 3.91 Å, none at 3.93 Å and none at 7.88 Å", "energy_meV_per_magnetic_atom": 30}]}, "ground_state": {"method": "r²SCAN", "program": "dft", "energy_above_hull_meV_per_atom": 0}, "notes_on_the_results": {"notes": ["By their coarse meshes of k-points, the list's energies can be several meV off.", "Spins are opposed in 1/5 of the Mn–Mn pairs at 3.92 Å and in half at 5.55 Å. The spins form alternating (001) layers, 3.9 to 7.8 Å apart.", "This is the lowest state found from 12 collinear starts. The list's distances and energies, per Mn, are from rougher runs with fewer k-points, on the structure relaxed from parallel spins. With the two compared states relaxed and with the full k-points, this state lies 18.5 meV per Mn below parallel spins. The list leaves out further states, from −4.7 up."]}}